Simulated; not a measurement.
{"formula": "HfPt4Zn2In", "space_group": "P4/mmm", "property": "orbital make-up of the electronic states", "method": {"name": "r²SCAN, with Löwdin's projections of the states", "program": "our DFT code", "known_error": "In our tests on 61 crystals, our DFT code and VASP agreed within 0.05 eV on a centre and 1 point on a share nine times in ten, but another choice of orbitals often changes a share by 10 to 60% of itself, and typically moves a centre by 0.1 eV, or by 0.3 for an early metal's d and 0.7 for a metal's p."}, "notes": ["Our DFT code projects the states on free atoms' orbitals, made orthogonal by Löwdin's method, and our own script averages over energy, so counts and shares are approximate.", "A shell's centre is the mean energy of the middle 80% of its filled states, over all its element's atoms, and its marks are the means around their 10% and 90% points. Its count includes its share of the bonds, so a formally empty shell has one too.", "In our tests against measurement (in arXiv:1505.05245 and arXiv:2007.11150), r²SCAN put the d states of Zn and Cd 1.6 to 3.2 eV too high.", "Energies are from the Fermi level, and states are counted down to −12 eV, or −17 for Hf 5d, Zn 3d, In 5s and In 5p. A shell may have gaps between its marks, so its centre is a mean and needn't be a level. Weight in a distant band can pull a mark far out, and the centre too.", "Densities of states are of both spins, and are converged to about 5%, except beside narrow peaks and in dips. Those at the Fermi level are averaged over about 0.1 eV, so beside a steep edge they take in its tail.", "The rest of the states lies in shells that aren't named, such as most elements' outer s, or in no orbital, as between the atoms. Most metals' empty p shells aren't projected on, so their neighbours' counts and shares take in part of that weight.", "These states are calculated without spin–orbit coupling, which would split Hf 5d, In 5p and Pt 5d."], "structure": {"cell": {"a": 4.726, "c": 5.778}, "sites": [["Hf", "1a", 0, 0, 0], ["Pt", "4i", 0, 0.5, 0.2521], ["Zn", "1b", 0, 0, 0.5], ["Zn", "1c", 0.5, 0.5, 0], ["In", "1d", 0.5, 0.5, 0.5]], "relaxed_in": "r²SCAN", "starting_structure": "a calculated one from the Open Quantum Materials Database"}, "values": {"filled_shells": {"Hf 5d": {"electrons_per_atom": 3.1, "centre_eV": -3.68, "lower_mark_eV": -6.7, "upper_mark_eV": -0.6}, "Pt 5d": {"electrons_per_atom": 9.1, "centre_eV": -3.75, "lower_mark_eV": -5.8, "upper_mark_eV": -2.1}, "Zn 3d": {"electrons_per_atom": 10.0, "centre_eV": -7.68, "lower_mark_eV": -7.9, "upper_mark_eV": -6.9}, "In 5s": {"electrons_per_atom": 1.2, "centre_eV": -7.32, "lower_mark_eV": -9.7, "upper_mark_eV": -2.3}, "In 5p": {"electrons_per_atom": 2.6, "centre_eV": -4.65, "lower_mark_eV": -8.0, "upper_mark_eV": -1.0}}, "states_at_the_fermi_level_per_eV_per_atom": 0.26, "mean_states_per_eV_per_atom_in_ranges_from_the_fermi_level": {"−1.5 to 0 eV": 0.34, "−0.3 to 0 eV": 0.28, "0 to 0.3 eV": 0.27, "0 to 1.5 eV": 0.35}, "shares_at_the_fermi_level_percent": {"Pt 5d": 29, "Hf 5d": 23, "In 5p": 11, "In 5s": 2, "the rest": 34}, "states_at_the_fermi_level_per_eV_per_atom_of_its_element": {"Hf 5d": 0.47, "Pt 5d": 0.15, "Zn 3d": 0.005, "In 5s": 0.047, "In 5p": 0.23}}, "ground_state": {"method": "r²SCAN", "program": "our DFT code", "energy_above_hull_meV_per_atom": 84, "magnetic_order": "none"}, "notes_on_the_results": {"notes": ["Within 1.5 eV of the Fermi level the density of states, per eV and atom and averaged over about 0.1 eV, is highest (0.49) at +0.80 eV. Within 1.5 eV of the Fermi level it is lowest (0.26) at the Fermi level."]}, "run_times": {"this_property": ["Our DFT code, r²SCAN single point with density of states (8 atoms, 384 k-points, 2,352-point k-mesh for the density of states): 38 s on 16 vCPUs (Intel Xeon)."]}}